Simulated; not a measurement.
{"formula": "YCoAl", "space_group": "Pnma", "property": "electric field gradients and quadrupole couplings", "method": {"name": "r²SCAN", "program": "dft", "known_error": "In our tests on 74 crystals, none a known magnet or with a U, 83 quadrupole couplings lay typically 10% from the measured ones, but small ones can be far off, and in four salts with nearly degenerate d orbitals Fe's Mössbauer splittings were mostly 1.6 to 3 times too large."}, "notes": ["The gradients are for atoms at rest. Vzz is the tensor's principal value of largest size. A coupling is the size of eQVzz/h, for the isotope's tabulated quadrupole moment Q (Stone, IAEA, INDC(NDS)-0833, 2021).", "The gradients are those of the magnetic state, whose order, uneven filling of the orbitals or slight distortion can give a site a gradient or an asymmetry that the structure's symmetry forbids. Where it makes a site's atoms differ, the largest is given. An NQR line leaves out the hyperfine field of that order, which would split it.", "The remaining notes are on the crystal's structure and ground state.", "r²SCAN puts the magnetic metals Cr, Fe and Co too low in energy beside many of their compounds, so one that has been made can seem unstable, most of all where that element is among its competing phases."], "caution": "Some of these results are doubtful; see the notes after them.", "values": {"sites": {"Y": {"Vzz_1e21_V_per_m2": 3.45, "asymmetry": 0.74}, "Co": {"Vzz_1e21_V_per_m2": 2.15, "asymmetry": 0.07, "isotope": "59Co", "quadrupole_coupling_size_MHz": 21.8, "highest_NQR_line_MHz": 4.68}, "Al": {"Vzz_1e21_V_per_m2": -1.8, "asymmetry": 0.04, "Vzz_axis": "at 53° to its shortest bond (to Co)", "isotope": "27Al", "quadrupole_coupling_size_MHz": 6.38, "highest_NQR_line_MHz": 1.91}}}, "structure": {"cell": {"a": 6.736, "b": 4.056, "c": 7.885}, "sites": [["Y", "4c", 0.0311, 0.25, 0.1766], ["Co", "4c", 0.2719, 0.25, 0.8698], ["Al", "4c", 0.1362, 0.25, 0.5533]], "relaxed_in": "r²SCAN", "starting_structure": "a calculated one from the Open Quantum Materials Database"}, "ground_state": {"method": "r²SCAN", "program": "dft", "energy_above_hull_meV_per_atom": 37, "magnetic_order": "antiferromagnetic"}, "notes_on_the_results": {"notes": ["Among the atoms of Al, Vzz lies along 2 different directions.", "By Löwdin's projections, Al's p orbital along the axis of Vzz holds 0.93 electrons, and the two across it 0.77 each on average. These counts move charge from anions to cations, so they compare only between sites with like neighbours, and to about 0.03 electron. In our tests an imbalance of under 0.2 electron followed the gradient poorly.", "At Y and Co, a coarser mesh of k-points may change the gradient by up to a quarter, or by 0.04 × 10²¹ V/m² where it is small.", "The remaining notes are on the crystal's structure and ground state.", "Another structure of this formula, one built by analogy with a form of YCoGa, in space group Pnma too but with its atoms arranged differently, lies 32 meV per atom below the crystal.", "Only some starts reach its moments, and DFT often gives such a metal moments that the real one lacks, so this one's may not be real.", "In its magnetic order, a distortion shifts atoms by up to 0.01 Å, which is averaged out in the structure that is given."]}, "run_times": {"this_property": ["r²SCAN single point with electric field gradients, 2 runs (24 atoms, spin-polarised): 60 s (192 k-points) and 98 s (420 k-points) on 16 vCPUs (AMD EPYC).", "r²SCAN single point (24 atoms, 252 k-points, spin-polarised): 94 s on 16 vCPUs (AMD EPYC).", "Together these used 67 vCPU-minutes."]}}